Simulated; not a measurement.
{"formula": "Ag3PO4", "space_group": "P-43n", "property": "Seebeck coefficient against doping and temperature", "of": {"carriers": "holes"}, "method": {"name": "Boltzmann equation at a constant relaxation time, on HSE06's bands with spin–orbit coupling, as our own script fitted them to its levels and r²SCAN's", "program": "The DFT code and BoltzTraP2 26.3.1", "known_error": "In our tests on 16 doped crystals with gaps under 1 eV in r²SCAN, it missed 66 measured coefficients by 20 μV/K in the median, and nine in ten by under 70."}, "notes": ["BoltzTraP2 interpolated the bands from 70 k-points that symmetry leaves distinct, and misses further points near the edges by about 1 meV.", "Each mass is that of one parabolic band with as many holes and the same conductivity or Seebeck coefficient.", "While one sign of carrier conducts, the coefficient depends on how the relaxation time changes with energy, and not on its length. The second set of values has scattering in proportion to the density of states, which in doped crystals missed measurements by more, nearly always falling short, and sometimes had the wrong sign.", "Doping only moves the Fermi level in the static crystal's bands, which is crude at 10²¹ per cm³. Phonon drag and polarons are left out, and whether the crystal can be so doped or so heated isn't calculated.", "The remaining notes are on the crystal's structure and ground state.", "A real form can lie above another if it is made at high pressure or temperature. DFT can also misrank two forms, as r²SCAN puts rutile above anatase, and hcp Co above bcc.", "r²SCAN puts Cu's and Ag's filled d levels too high, so such a compound's gap is typically 0.8 to 1.5 eV too narrow, and can close."], "caution": "Some of these results are doubtful; see the notes after them.", "structure": {"cell": {"a": 6.019}, "sites": [["Ag", "6c", 0.25, 0.5, 0], ["P", "2a", 0, 0, 0], ["O", "8e", 0.1488, 0.1488, 0.1488]], "relaxed_in": "r²SCAN", "starting_structure": "a measured one from the Crystallography Open Database"}, "values": {"net_doping_per_cm3": [1e+18, 1e+19, 1e+20, 1e+21], "seebeck_coefficient_microvolt_per_K": {"300 K": [642, 444, 252, 102], "600 K": [742, 544, 348, 165], "900 K": [789, 591, 393, 200]}, "seebeck_coefficient_with_scattering_by_density_of_states_microvolt_per_K": {"300 K": [581, 384, 194, 42], "600 K": [672, 474, 278, 100], "900 K": [727, 530, 333, 145]}, "conductivity_over_relaxation_time_1e18_per_ohm_m_s": {"300 K": [0.018, 0.18, 1.8, 17], "600 K": [0.016, 0.16, 1.6, 14], "900 K": [0.013, 0.13, 1.3, 12]}, "undoped_seebeck_coefficient_microvolt_per_K": {"900 K": -646}, "undoped_seebeck_coefficient_with_scattering_by_density_of_states_microvolt_per_K": {"900 K": -978}, "undoped_conductivity_over_relaxation_time_1e18_per_ohm_m_s": {"900 K": 0.00017}, "undoped_carriers_of_each_sign_per_cm3": {"900 K": 2300000000000000.0}, "fermi_level_below_the_valence_band_top_eV": {"300 K": [-0.13, -0.07, 0.0, 0.1], "600 K": [-0.32, -0.2, -0.08, 0.07], "900 K": [-0.54, -0.36, -0.18, 0.02]}, "conductivity_mass_in_electron_masses": {"300 K": [1.5, 1.5, 1.5, 1.7], "600 K": [1.8, 1.8, 1.8, 2.0], "900 K": [2.2, 2.2, 2.2, 2.4]}, "seebeck_mass_in_electron_masses": {"300 K": [3.2, 3.2, 3.2, 3.7], "600 K": [3.4, 3.4, 3.4, 3.5], "900 K": [3.3, 3.3, 3.3, 3.2]}, "highest_power_factor_over_relaxation_time_1e10_W_per_m_K2_s": {"300 K": 17, "600 K": 38, "900 K": 46}, "doping_at_that_power_factor_per_cm3": {"300 K": 1e+21, "600 K": 1e+21, "900 K": 1e+21}, "seebeck_coefficient_at_that_power_factor_microvolt_per_K": {"300 K": 102, "600 K": 165, "900 K": 200}, "gap_of_these_bands_eV": 1.76}, "ground_state": {"method": "r²SCAN", "program": "dft", "energy_above_hull_meV_per_atom": 12, "magnetic_order": "none"}, "notes_on_the_results": {"notes": ["The bands are r²SCAN's, corrected by a fit to HSE06's own levels at 34 k-points. Near the edges the fit misses a point that is left out of it by about 1 meV, on average.", "The bands have a gap of 1.76 eV, against a gap of 0.58 eV in r²SCAN with spin–orbit coupling.", "Within 0.3 eV of their top, the valence bands have maxima at M (3 valleys), at Γ (one valley, 0.13 eV lower) and at Γ (one valley, shared by 2 bands, 0.15 eV lower). Valleys with a barrier of under 15 meV between them count as one.", "The undoped values hang on the gap, and the coefficient above all on the assumption that electrons and holes have the same relaxation time. At 900 K they hold only for a perfect crystal, since a real one's defects can outnumber so few carriers. At 900 K the coefficient can be tens of μV/K off, since the sums count no state over 18 kT from the Fermi level. At 300 and 600 K the gap is too wide for the sums to give them.", "The highest power factor is sought among the dopings of 10¹⁷ to 10²¹ per cm³ that give the coefficient the carriers' own sign, and leave the Fermi level within 0.5 eV of the gap. At 300, 600 and 900 K it is still rising at one of those limits.", "The remaining notes are on the crystal's structure and ground state.", "The crystal lies 12 meV per atom above another structure of this formula, one built by analogy with a form of Ag₃VO₄, in space group C2/c."]}, "run_times": {"this_property": ["r²SCAN+SOC single point with band energies, 5 runs (16 atoms, 5×5×5 k-mesh): from 16 s (bands at 4 k-points) to 84 s (bands at 75 k-points) on 16 vCPUs (AMD EPYC), summing to 2.8 min.", "Gaussian-process model of a hybrid's correction to the bands, 3 runs: 1 to 3 s each on 4 vCPUs (AMD EPYC), summing to 6 s.", "HSE06+SOC single point with band energies, 4 runs (16 atoms, 3×3×3 k-mesh, light settings): from 96 s (bands at 6 k-points) to 8.4 min (bands at 9 k-points) on 32 vCPUs (AMD EPYC), summing to 17 min.", "BoltzTraP2, band interpolation and Boltzmann transport (16 atoms, 18 bands, 70 irreducible k-points): 5 s on 4 vCPUs (AMD EPYC).", "BoltzTraP2, band interpolation and search for valleys (16 atoms, 18 bands, 70 irreducible k-points): 3 s on 4 vCPUs (AMD EPYC).", "Together these used 9.8 vCPU-hours."]}}